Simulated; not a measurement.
{"formula": "TiNi5P", "space_group": "P4/mmm", "property": "orbital make-up of the electronic states", "method": {"name": "r²SCAN, with Löwdin's projections of the states", "program": "our DFT code", "known_error": "In our tests on 61 crystals, our DFT code and VASP agreed within 0.05 eV on a centre and 1 point on a share nine times in ten, but another choice of orbitals often changes a share by 10 to 60% of itself, and typically moves a centre by 0.1 eV, or by 0.3 for an early metal's d and 0.7 for a metal's p."}, "notes": ["Our DFT code projects the states on free atoms' orbitals, made orthogonal by Löwdin's method, and our own script averages over energy, so counts and shares are approximate.", "A shell's centre is the mean energy of the middle 80% of its filled states, over all its element's atoms, and its marks are the means around their 10% and 90% points. Its count includes its share of the bonds, so a formally empty shell has one too.", "Energies are from the Fermi level, and states are counted down to −12 eV, or −17 for Ti 3d and P 3p. A shell may have gaps between its marks, so its centre is a mean and needn't be a level. Weight in a distant band can pull a mark far out, and the centre too.", "Densities of states are of both spins, and are converged to about 5%, except beside narrow peaks and in dips. Those at the Fermi level are averaged over about 0.1 eV, so beside a steep edge they take in its tail.", "The rest of the states lies in shells that aren't named, such as most elements' outer s, or in no orbital, as between the atoms. Most metals' empty p shells aren't projected on, so their neighbours' counts and shares take in part of that weight."], "structure": {"cell": {"a": 3.599, "c": 6.241}, "sites": [["Ti", "1a", 0, 0, 0], ["Ni", "1c", 0.5, 0.5, 0], ["Ni", "4i", 0, 0.5, 0.2889], ["P", "1d", 0.5, 0.5, 0.5]], "relaxed_in": "r²SCAN", "starting_structure": "a calculated one from the Alexandria database"}, "values": {"filled_shells": {"Ti 3d": {"electrons_per_atom": 2.9, "centre_eV": -3.12, "lower_mark_eV": -4.7, "upper_mark_eV": -1.3}, "Ni 3d": {"electrons_per_atom": 8.8, "centre_eV": -2.64, "lower_mark_eV": -4.4, "upper_mark_eV": -1.3}, "P 3p": {"electrons_per_atom": 3.9, "centre_eV": -5.96, "lower_mark_eV": -7.7, "upper_mark_eV": -2.1}}, "states_at_the_fermi_level_per_eV_per_atom": 0.49, "mean_states_per_eV_per_atom_in_ranges_from_the_fermi_level": {"−1.5 to 0 eV": 0.61, "−0.3 to 0 eV": 0.47, "0 to 0.3 eV": 0.48, "0 to 1.5 eV": 0.86}, "shares_at_the_fermi_level_percent": {"Ni 3d": 62, "Ti 3d": 12, "P 3p": 11, "the rest": 15}, "states_at_the_fermi_level_per_eV_per_atom_of_its_element": {"Ti 3d": 0.43, "Ni 3d": 0.43, "P 3p": 0.37}}, "ground_state": {"method": "r²SCAN", "program": "our DFT code", "energy_above_hull_meV_per_atom": 30, "magnetic_order": "none"}, "notes_on_the_results": {"notes": ["Within 1.5 eV of the Fermi level the density of states, per eV and atom and averaged over about 0.1 eV, is highest (1.65) at the lower end of that range. Within 1.5 eV of the Fermi level it is lowest (0.13) at −0.50 eV."]}, "run_times": {"this_property": ["Our DFT code, r²SCAN single point with density of states (7 atoms, 600 k-points, 3,564-point k-mesh for the density of states): 39 s on 4 vCPUs (AMD EPYC)."]}}